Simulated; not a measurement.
{"material": "amorphous SiO₂/largely crystalline HfO₂ with an oxide layer of 75% Gd and 25% Lu", "family": "dipole layers between amorphous silica and largely crystalline hafnia", "design": {"dopant": "Gd", "codopant": "Lu", "share": 25}, "added_cations_1e14_per_cm2": {"Gd": 5.44, "Lu": 1.81}, "method": "Learned potentials made this structure. NEP89 quenched the two films, and PET-MAD relaxed them, and then, with every mass set to 25 u, melted the middle of the stack at 5000 K, held it at 3200 K for 4.5 ps, cooled it to 1400 K in 9 ps and then to 100 K, and relaxed it. r²SCAN in VASP at 420 eV (PAW, Γ point, dipole correction) then relaxed it for up to 12 steps, towards 0.12 eV/Å. Atoms tagged 0 stayed where the potentials put them, and those tagged 2 moved as one body. A threshold shift is the vacuum step of a blank, which is the same stack with a layer of HfO₂, less this stack's. The learned potential is poor for open 4f shells, so it melted Y in place of Gd, and only the DFT relaxation tells the two apart. There Gd is trivalent, with its 4f electrons held in the core, so their levels are left out of the gap. Our DFT code has no PAW file of Eu, Gd or Yb with 4f in the core, so VASP calculated these cells. The undoped ones are our DFT code's.", "check_against_measurements": "This method missed its check: for six elements, differences between mean shifts were 0.32 V off, where 0.25 was allowed and predicting no change gives 0.44. That supports a large change's direction, and not its size. The other quantities are unchecked. Measured with Gd alone, in other stacks: about −0.35 V from a cap of unknown dose, though +0.11 V without the gate's silicon overlayer (Caraveo-Frescas et al., Applied Physics Letters, 2012). No measured shift was compared for Lu.", "limits": "There is no silicon channel, gate metal or fixed charge, and the layer was put at the interface by hand. The potentials have no explicit long-range electrostatics. PET-MAD's energies favour large dipoles more than r²SCAN's do, so it probably exaggerates differences between layers. The slab's free faces can set its gap. The melt's height is fixed by an assumed volume for each oxide, which the added thickness mostly repeats.", "note": "This is one small glass. Its step scatters from glass to glass by 0.6 to 1.2 V, depending on the layer, so only the mean of many is a prediction. A state's shares are of its weight inside VASP's PAW spheres, and another division would give other shares.", "zero_of_the_shifts": "The blank only adds HfO₂ to HfO₂, which should shift nothing, yet its vacuum step lies 0.26 ± 0.05 V from that of the stack with no layer, for an unknown cause. So the zero of these shifts is unsure by about that much, and those from the blank were mostly more negative than the measured ones.", "threshold_shift_of_all_cells_V": {"mean": -0.464, "standard_error": 0.085, "cells": 128, "mean_from_the_stack_with_no_layer": -0.2}, "r2SCAN": {"vacuum_step_hafnia_less_silica_eV": -0.468, "slab_gap_eV": 3.616, "highest_filled_state_shares": {"O": 0.88, "Si": 0.0, "Hf": 0.12, "Lu": 0.0, "Gd": 0.0}, "lowest_empty_state_shares": {"O": 0.26, "Si": 0.03, "Hf": 0.1, "Lu": 0.08, "Gd": 0.53}, "threshold_shift_V": -0.902, "largest_force_left_eV_per_angstrom": 1.248, "dopants": {"Gd": {"effective_coordination_number": 5.07, "oxygen_bond_angstrom": 2.286, "share_of_its_oxygens_on_Si": 0.62, "share_of_its_oxygens_on_Hf": 0.46}, "Lu": {"effective_coordination_number": 4.95, "oxygen_bond_angstrom": 2.187, "share_of_its_oxygens_on_Si": 0.5, "share_of_its_oxygens_on_Hf": 0.5}}, "Si_O_Si_bridges": 40, "oxygens_on_one_Si": 16, "O_O_bonds": 0}, "structure_from_the_learned_potentials": {"cell_angstrom": [10.5, 10.5, 29.0], "elements": "O O Si O O O O Si Si O O Si O O O Si O O Si Si Si O O Si O O O Si O O Si Si O O O O O Si Si O O O Si Si O O Si O O Si O O O O O O O O O Si O Si Si O O O O Si Si O O Si Hf O O O Hf Hf O O O Hf O Hf O Hf Hf O O Hf Hf O O O O Hf O O O O Hf Hf O Hf Hf O O O O O O O O O Hf Hf Hf Hf O O O O O Hf O O Hf O O O O Hf O O O Hf Hf O O O Hf O O O O Lu O O O O Gd O Gd Gd Gd Gd Gd O O O O O Lu O", "tags": "10001011101011000110110111110011001110110101000100010101111001010000100011221212111121222222212221121212211211221112122212211111111212221122122111111111111111111111", "positions_angstrom": [[10.053, 3.276, 10.111], [0.514, 7.755, 7.982], [7.578, 5.099, 6.021], [5.448, 2.96, 7.375], [9.482, 1.041, 11.215], [6.96, 9.418, 5.803], [7.735, 2.414, 12.985], [0.098, 4.585, 10.929], [2.553, 0.578, 9.402], [1.35, 4.02, 5.436], [8.953, 6.163, 15.588], [0.034, 3.964, 6.421], [1.202, 1.451, 9.5], [4.498, 1.326, 12.586], [3.249, 5.728, 5.666], [6.077, 6.374, 8.274], [7.47, 6.648, 5.447], [10.226, 5.899, 9.99], [10.133, 1.646, 9.872], [3.808, 7.034, 6.431], [10.185, 0.737, 15.222], [9.939, 4.689, 12.442], [5.039, 7.69, 5.602], [7.542, 8.871, 11.753], [4.831, 3.66, 14.247], [7.577, 9.568, 10.278], [6.671, 1.751, 10.452], [5.632, 6.428, 11.308], [6.71, 7.757, 7.707], [0.316, 5.029, 7.612], [6.55, 0.287, 9.788], [4.34, 8.851, 14.308], [4.504, 6.445, 7.805], [2.979, 3.756, 7.508], [9.909, 2.202, 16.011], [2.763, 0.185, 10.952], [1.763, 4.545, 11.101], [4.164, 3.02, 8.332], [8.603, 1.108, 12.588], [10.187, 4.16, 17.984], [4.05, 3.232, 5.184], [2.168, 6.08, 9.126], [5.555, 2.891, 5.768], [7.481, 6.62, 16.17], [9.461, 0.794, 8.615], [3.743, 1.508, 8.74], [9.966, 0.881, 7.085], [5.162, 10.176, 10.446], [0.534, 10.145, 6.772], [2.902, 4.169, 5.916], [2.411, 9.718, 8.512], [6.218, 6.223, 9.829], [6.595, 4.036, 5.256], [6.373, 5.256, 12.164], [0.008, 2.388, 6.808], [4.06, 9.28, 12.754], [5.916, 8.761, 14.676], [3.995, 6.088, 11.229], [9.08, 10.163, 15.727], [0.559, 6.25, 8.623], [9.084, 4.483, 5.855], [4.184, 10.483, 11.702], [1.488, 8.949, 7.426], [4.083, 3.996, 9.712], [8.576, 0.774, 6.275], [6.12, 1.372, 5.593], [6.996, 5.216, 7.556], [7.029, 0.372, 6.529], [3.0, 5.195, 10.214], [2.605, 8.134, 6.54], [6.599, 0.377, 8.154], [6.583, 7.89, 6.083], [3.826, 2.226, 18.5], [3.356, 7.945, 17.536], [6.604, 5.415, 23.808], [1.685, 0.167, 22.002], [1.136, 3.804, 19.741], [2.796, 8.914, 22.284], [5.468, 1.744, 19.644], [9.462, 3.665, 21.804], [8.268, 0.33, 18.071], [0.057, 5.984, 16.954], [1.278, 0.465, 15.134], [9.272, 2.351, 17.974], [4.162, 1.917, 23.772], [4.142, 8.905, 18.952], [0.209, 0.163, 23.389], [4.215, 0.167, 21.808], [9.41, 1.916, 23.764], [2.799, 1.916, 22.293], [8.046, 5.414, 22.28], [9.409, 5.419, 23.76], [6.605, 8.91, 23.809], [2.508, 1.951, 20.166], [1.353, 1.915, 23.816], [5.46, 0.161, 23.393], [4.212, 3.664, 21.809], [7.502, 5.319, 20.153], [5.734, 9.938, 18.21], [6.931, 3.662, 22.001], [0.632, 7.129, 20.026], [5.459, 7.161, 23.387], [10.471, 9.09, 19.629], [5.46, 3.662, 23.394], [8.047, 1.913, 22.286], [9.335, 7.089, 18.552], [2.693, 5.383, 20.22], [1.682, 3.664, 22.003], [2.478, 3.745, 18.219], [2.092, 3.305, 13.984], [9.459, 7.163, 21.797], [6.932, 0.163, 21.999], [4.972, 4.137, 18.664], [3.961, 5.31, 16.468], [9.578, 9.082, 17.709], [0.207, 3.664, 23.392], [3.539, 5.769, 18.382], [2.796, 5.416, 22.286], [1.351, 5.417, 23.81], [9.463, 0.168, 21.802], [7.414, 3.138, 17.843], [4.21, 7.162, 21.802], [6.604, 1.911, 23.813], [6.972, 0.267, 19.619], [4.533, 2.16, 16.612], [0.12, 1.965, 19.436], [1.314, 0.212, 19.55], [5.17, 7.098, 19.146], [3.347, 7.605, 14.605], [3.042, 0.192, 18.308], [6.977, 5.806, 17.477], [0.207, 7.164, 23.384], [7.547, 8.86, 20.06], [1.678, 7.165, 21.992], [4.162, 8.912, 23.759], [8.046, 8.913, 22.278], [6.604, 3.525, 19.682], [0.564, 10.492, 17.661], [6.93, 7.164, 21.991], [1.354, 8.911, 23.809], [7.233, 6.992, 19.174], [9.411, 8.915, 23.754], [4.16, 5.417, 23.764], [0.344, 8.056, 16.542], [6.163, 7.87, 11.857], [0.154, 3.572, 14.276], [3.893, 10.129, 15.28], [7.702, 10.232, 12.735], [9.836, 1.246, 13.691], [8.651, 7.816, 12.239], [3.126, 5.356, 14.526], [7.97, 2.007, 20.134], [6.715, 10.008, 16.15], [3.503, 1.796, 14.595], [8.152, 6.066, 13.256], [5.734, 4.084, 16.289], [5.89, 2.992, 12.109], [7.612, 8.138, 16.871], [1.504, 6.41, 18.299], [0.984, 5.245, 15.364], [2.491, 8.884, 20.164], [6.59, 6.043, 14.954], [2.107, 9.371, 16.373], [0.075, 5.338, 20.373]]}, "structure_after_r2SCAN": {"cell_angstrom": [10.5, 10.5, 29.0], "elements": "O O Si O O O O Si Si O O Si O O O Si O O Si Si Si O O Si O O O Si O O Si Si O O O O O Si Si O O O Si Si O O Si O O Si O O O O O O O O O Si O Si Si O O O O Si Si O O Si Hf O O O Hf Hf O O O Hf O Hf O Hf Hf O O Hf Hf O O O O Hf O O O O Hf Hf O Hf Hf O O O O O O O O O Hf Hf Hf Hf O O O O O Hf O O Hf O O O O Hf O O O Hf Hf O O O Hf O O O O Lu O O O O Gd O Gd Gd Gd Gd Gd O O O O O Lu O", "tags": "10001011101011000110110111110011001110110101000100010101111001010000100011221212111121222222212221121212211211221112122212211111111212221122122111111111111111111111", "positions_angstrom": [[10.033, 3.184, 10.094], [0.514, 7.755, 7.982], [7.578, 5.099, 6.021], [5.448, 2.96, 7.375], [9.656, 0.821, 11.211], [6.96, 9.418, 5.803], [7.826, 2.275, 12.824], [0.137, 4.488, 10.87], [2.59, 0.549, 9.42], [1.35, 4.02, 5.436], [9.104, 5.737, 15.403], [0.034, 3.964, 6.421], [1.249, 1.429, 9.52], [4.541, 1.18, 12.425], [3.249, 5.728, 5.666], [6.077, 6.374, 8.274], [7.47, 6.648, 5.447], [10.231, 5.821, 9.974], [10.176, 1.567, 9.878], [3.808, 7.034, 6.431], [10.416, 0.317, 15.032], [10.007, 4.543, 12.374], [5.039, 7.69, 5.602], [7.61, 8.726, 11.7], [4.785, 3.452, 13.998], [7.64, 9.435, 10.229], [6.82, 1.602, 10.431], [5.645, 6.328, 11.265], [6.71, 7.757, 7.707], [0.316, 5.029, 7.612], [6.639, 0.166, 9.754], [4.522, 8.572, 14.106], [4.504, 6.445, 7.805], [2.979, 3.756, 7.508], [10.261, 1.711, 15.96], [2.785, -0.014, 10.927], [1.79, 4.476, 11.026], [4.164, 3.02, 8.332], [8.681, 0.935, 12.513], [10.403, 3.718, 17.848], [4.05, 3.232, 5.184], [2.172, 6.087, 9.116], [5.555, 2.891, 5.768], [7.664, 6.276, 15.977], [9.461, 0.794, 8.615], [3.743, 1.508, 8.74], [9.966, 0.881, 7.085], [5.203, 10.072, 10.284], [0.534, 10.145, 6.772], [2.902, 4.169, 5.916], [2.411, 9.718, 8.512], [6.244, 6.088, 9.802], [6.595, 4.036, 5.256], [6.324, 5.145, 12.138], [0.008, 2.388, 6.808], [4.268, 9.1, 12.582], [6.077, 8.354, 14.504], [3.997, 6.07, 11.194], [9.345, 9.692, 15.47], [0.559, 6.25, 8.623], [9.084, 4.483, 5.855], [4.262, 10.334, 11.57], [1.488, 8.949, 7.426], [4.102, 3.993, 9.69], [8.576, 0.774, 6.275], [6.12, 1.372, 5.593], [6.996, 5.216, 7.556], [7.029, 0.372, 6.529], [3.018, 5.181, 10.182], [2.605, 8.134, 6.54], [6.599, 0.377, 8.154], [6.583, 7.89, 6.083], [4.107, 1.806, 18.189], [3.549, 7.523, 17.222], [6.999, 4.933, 23.421], [2.08, -0.315, 21.615], [1.445, 3.337, 19.439], [3.191, 8.432, 21.897], [5.765, 1.32, 19.299], [9.857, 3.183, 21.416], [8.588, -0.085, 17.81], [0.172, 5.543, 16.813], [1.462, -0.092, 14.721], [9.516, 1.933, 17.843], [4.557, 1.435, 23.385], [4.417, 8.515, 18.556], [0.605, -0.318, 23.002], [4.61, -0.314, 21.421], [9.806, 1.435, 23.376], [3.194, 1.435, 21.906], [8.441, 4.932, 21.893], [9.804, 4.938, 23.372], [7.001, 8.428, 23.422], [2.838, 1.473, 19.825], [1.748, 1.433, 23.429], [5.856, -0.321, 23.006], [4.608, 3.182, 21.422], [7.819, 4.842, 19.815], [6.036, 9.515, 17.905], [7.327, 3.18, 21.614], [0.946, 6.716, 19.733], [5.854, 6.68, 22.999], [10.776, 8.648, 19.319], [5.855, 3.181, 23.007], [8.443, 1.432, 21.899], [9.54, 6.671, 18.297], [3.06, 4.863, 19.872], [2.078, 3.183, 21.616], [2.723, 3.266, 17.892], [2.002, 2.894, 13.639], [9.855, 6.682, 21.41], [7.327, -0.319, 21.612], [5.21, 3.74, 18.33], [4.024, 4.955, 16.162], [9.828, 8.65, 17.431], [0.602, 3.183, 23.005], [3.762, 5.4, 18.083], [3.191, 4.934, 21.899], [1.747, 4.935, 23.423], [9.859, -0.314, 21.414], [7.622, 2.76, 17.534], [4.605, 6.68, 21.415], [7.0, 1.429, 23.425], [7.249, -0.167, 19.314], [4.773, 1.805, 16.299], [0.46, 1.466, 19.143], [1.621, -0.25, 19.164], [5.406, 6.701, 18.817], [3.53, 7.304, 14.33], [3.354, -0.231, 17.97], [7.148, 5.466, 17.272], [0.602, 6.682, 22.997], [7.871, 8.443, 19.728], [2.074, 6.683, 21.605], [4.558, 8.431, 23.372], [8.441, 8.432, 21.891], [6.837, 3.09, 19.352], [0.897, 9.96, 17.334], [7.325, 6.682, 21.604], [1.749, 8.43, 23.422], [7.446, 6.569, 18.98], [9.806, 8.433, 23.367], [4.556, 4.935, 23.377], [0.558, 7.556, 16.278], [6.234, 7.756, 11.756], [0.122, 3.217, 14.143], [4.094, 9.803, 15.102], [7.765, 10.074, 12.703], [9.863, 1.086, 13.632], [8.737, 7.674, 12.116], [3.043, 5.01, 14.244], [8.286, 1.589, 19.744], [6.989, 9.76, 15.819], [3.506, 1.472, 14.419], [8.27, 5.844, 13.098], [5.86, 3.812, 16.001], [5.914, 2.891, 11.974], [7.838, 7.804, 16.586], [1.737, 5.957, 18.017], [1.056, 4.743, 15.254], [2.812, 8.405, 19.804], [6.72, 5.756, 14.779], [2.301, 8.841, 15.998], [0.477, 4.912, 20.106]]}, "run_times": ["melt and quench of 2 cells with the learned potential PET-MAD, 64 runs (164 atoms): 1,991 to 5,593 s each on 4 vCPUs (AMD EPYC, Intel Xeon).", "r²SCAN relaxation in VASP, 128 runs (164 atoms): 2,190 to 6,919 s each on 16 vCPUs (AMD EPYC, Intel Xeon).", "a step, with no result as it stopped with an error, 8 runs: 3,705 to 4,633 s each on 16 vCPUs (AMD EPYC, Intel Xeon)."]}